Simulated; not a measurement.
{"formula": "Sc5Bi4Se", "space_group": "I4/mmm", "property": "phonon-limited electrical resistivity", "method": {"name": "Harmonic phonons and their coupling to the electrons by linear response in r²SCAN, without spin–orbit coupling, and then the Boltzmann equation, whose result our own script scales to the converged plasma energy", "program": "dft", "known_error": "In our tests it gave 0.35 to 1.6 times the measured resistivities of 37 compounds, and typically 0.85 times."}, "notes": ["The mesh of phonons stands for a supercell 13 Å wide. The electrons' smearing of 0.4 eV, with which the phonons were calculated, can hide a weak charge-density wave. For the sums over the Fermi surface, the phonons and their coupling were interpolated onto a much denser mesh.", "The resistivity that is given without an axis is the inverse of the conductivity's mean over directions, the mean free path is a mean too, and the plasma energy a root mean square.", "Spin–orbit coupling is left out, which may matter with Bi.", "In our tests on 20 superconductors, λ in r²SCAN was typically 1.5 times the value inferred from experiment."], "caution": "Some of these results are doubtful; see the notes after them.", "structure": {"cell": {"a": 4.167, "c": 29.367}, "sites": [["Sc", "2a", 0, 0, 0], ["Sc", "4e", 0, 0, 0.2014], ["Sc", "4e", 0, 0, 0.4073], ["Bi", "4e", 0, 0, 0.0992], ["Bi", "4e", 0, 0, 0.3031], ["Se", "2b", 0, 0, 0.5]], "relaxed_in": "r²SCAN+rVV10", "starting_structure": "a calculated one from the Alexandria database"}, "values": {"resistivity_300K_microohm_cm": 59, "resistivity_by_axis_300K_microohm_cm": {"a": 52, "c": 86}, "resistivity_rise_300K_percent_per_K": 0.35, "resistivity_77K_microohm_cm": 12, "resistivity_of_8nm_wire_along_best_of_three_axes_300K_microohm_cm": 92, "current_weighted_mean_free_path_300K_nm": 8.2, "drude_lifetime_300K_fs": 12, "electronic_thermal_conductivity_by_wiedemann_franz_300K_W_per_m_K": 12, "plasma_energy_eV": 2.6, "plasma_energy_by_axis_eV": {"a": 2.9, "c": 1.8}, "root_mean_square_fermi_speed_1e6_m_per_s": 0.48, "states_of_both_spins_at_fermi_level_per_eV_per_atom": 0.29, "electron_phonon_coupling_lambda": 0.37, "transport_electron_phonon_coupling": 0.48, "phonon_energy_below_which_half_of_the_transport_coupling_lies_meV": 9.1, "phonon_energy_below_which_half_of_the_resistivity_at_77K_lies_meV": 8.4}, "ground_state": {"method": "r²SCAN+rVV10", "program": "dft", "energy_above_hull_meV_per_atom": 40, "magnetic_order": "none"}, "notes_on_the_results": {"notes": ["The values aren't for the structure given, but for the one to which it relaxes again in r²SCAN without dispersion forces, where its volume is 1.4% larger.", "In μΩ cm, the resistivity is 1207 times the transport coupling, λ_tr, over the square of the plasma energy in eV, times 0.98 for how fully 300 K excites the phonons, and times 0.71 for the rest: the current favours the states that scatter least, and the bands change within kT of the Fermi level. The rise with temperature and the value at 77 K are by Ziman's formula, which at 77 K lay 10 to 80% above the full Boltzmann equation in our tests.", "The wire is a square one along a, the best of three directions at right angles, whose walls scatter every electron diffusely. Wires in other directions may differ: in our two tests on cubic metals, they gave up to 7% more in NiAl, and about twice as much in ReO₃.", "The mean free path isn't scaled to the converged plasma energy, and its convergence with the mesh for the Fermi surface wasn't checked. With an eighth of the points on the mesh for the Fermi surface, the resistivity comes out within 1%, and the wire's differs by under 1%. The full mesh's density of states is within 3% of the converged one. The phonons' own mesh wasn't refined. The phonons were calculated directly at none of the wavevectors that would double the primitive cell, so an instability there could be missed."]}, "run_times": {"this_property": ["r²SCAN single point, 2 runs (10 atoms): 8 s (49 k-points) and 19 s (400 k-points) on 4 vCPUs.", "r²SCAN relaxation (10 atoms, 243 k-points, 5 steps): 13 s on 16 vCPUs (AMD EPYC).", "r²SCAN DFPT electron–phonon coupling with its ground state, Boltzmann resistivity and Eliashberg equations (10 atoms, 243 k-points, 9-point q-mesh, 4,608-point fine k- and q-mesh): 66 min on 60 vCPUs (Intel Xeon).", "Together these used 66 vCPU-hours."]}}